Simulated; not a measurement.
{"formula": "Cs2AcPuS4", "space_group": "P2/m", "property": "effective masses", "method": {"name": "r²SCAN+rVV10 without spin–orbit coupling or phonons, as the bare bands' conductivity masses, averaged over each edge's carriers at 300 K", "program": "The DFT code and BoltzTraP2 26.3.1"}, "notes": ["A carrier's mass is the harmonic mean over directions.", "The distance to the next band is the least at one k-point, among the states within 0.1 eV of the edge.", "A density-of-states mass is that of one band with both spins which would hold as many carriers.", "The moments are held in their order, which a real crystal may have lost at 300 K. Another order, even of nearly the same energy, can halve or double a heavy mass.", "Values are capped at 50 mₑ. A heavier mass is only rough, and the interpolation's noise can make it far too light.", "In reality an actinide's 5f bands are much changed by spin–orbit coupling and by correlation, which are left out, so the figures for any edge that is made of them are only a rough guide.", "Coordinates of k are in the reciprocal axes of the conventional cell.", "The remaining notes are on the crystal's structure and ground state.", "A partly filled 5f shell has several states in r²SCAN, and a calculation can end in one that is up to 0.1 eV per atom above the lowest, with another gap and another ranking of the magnetic orders.", "r²SCAN puts the filled 5f levels of plutonium too high and the empty ones too low, so the real gap may be much wider than r²SCAN's.", "With spin–orbit coupling a gap in r²SCAN+rVV10 is usually too narrow, so it needn't be nearer the real one than the gap without.", "r²SCAN+rVV10 can choose the wrong magnetic order, or give one to a crystal that really has none."], "caution": "Some of these results are doubtful; see the notes after them.", "structure": {"cell": {"a": 7.462, "b": 4.332, "c": 8.408, "beta": 107.23}, "sites": [["Cs", "1a", 0, 0, 0], ["Cs", "1e", 0.5, 0.5, 0], ["Ac", "1f", 0, 0.5, 0.5], ["Pu", "1g", 0.5, 0, 0.5], ["S", "2m", 0.2441, 0, 0.6926], ["S", "2n", 0.2852, 0.5, 0.3143]], "relaxed_in": "r²SCAN+rVV10", "starting_structure": "a calculated one from the Alexandria database"}, "values": {"electron_mass_mₑ": 6.9, "electron_masses_by_direction_mₑ": {"along b": 2.8, "at 15° from [101]": 18, "at 8° from [10−1]": "over 50"}, "electron_density_of_states_mass_mₑ": 5.0, "effective_density_of_conduction_states_at_300_K_per_cm3": 2.8e+20, "conduction_bottom_at": "zone-boundary point k = (0, 0.5, 0.5)", "distance_to_the_next_conduction_band_of_its_spin_eV": 0.14, "distance_to_the_conduction_bottom_of_the_other_spin_eV": 0.64, "hole_mass_mₑ": 4.7, "hole_masses_by_direction_mₑ": {"along b": 2.6, "at 6° from a": 5.0, "at 6° from the normal to the ab plane": 17}, "hole_density_of_states_mass_mₑ": 2.4, "effective_density_of_valence_states_at_300_K_per_cm3": 9.4e+19, "valence_top_at": "zone-boundary point k = (0.5, 0.5, −0.5)", "distance_to_the_next_valence_band_of_its_spin_eV": 0.01, "distance_to_the_valence_top_of_the_other_spin_eV": 1.55}, "ground_state": {"method": "r²SCAN+rVV10", "program": "dft", "energy_above_hull_meV_per_atom": 14, "magnetic_order": "ferromagnetic", "kind_of_order_is_decided_in_this_method": false}, "notes_on_the_results": {"notes": ["Electrons, whose edge lies at the zone-boundary point k = (0, 0.5, 0.5): 2.75 mₑ along b, 17.9 at 15° from [101] and 58 at 8° from [10−1], with a harmonic mean of 6.87. Their density-of-states mass, that of one band with both spins which would hold as many carriers as all their valleys do, is 4.96 mₑ. At the edge's own wavevector, the next band of its spin lies 0.20 eV higher. Among the states within 0.1 eV of the edge, that vertical distance falls to about 0.14 eV. The other spin's edge lies about 0.64 eV higher.", "HSE06 puts the conduction bottom at zone-boundary point k = (0.5, 0.5, −0.5), so the electrons' masses may differ from these.", "HSE06 puts the valence top at Γ, so the holes' masses may differ from these.", "The gap of these bands, 0.74 eV, is well under HSE06's, 2.30, so their edges may be other states than the real ones, or have other shapes.", "The remaining notes are on the crystal's structure and ground state.", "The ground state's moments on plutonium are the spins alone, without the orbital moments that spin–orbit coupling brings. The real moments on plutonium, and their order, may be quite different, or they may vanish.", "The magnetic order is undecided, since the lowest states are too close to rank with confidence."], "on_the_method": {"known_error": "We have no test on magnets or on bands as narrow as its electrons' and holes', whose masses depend strongly on the functional, and whose real carriers often hop as small polarons."}}, "run_times": {"this_property": ["r²SCAN+rVV10 single point with band energies, 5 runs (8 atoms, 160 k-points, spin-polarised): from 68 s (bands at 124 k-points) to 1.9 min (bands at 320 k-points) on 16 vCPUs (Intel Xeon), summing to 7.3 min.", "BoltzTraP2, band interpolation and Boltzmann transport (8 atoms, 7 bands, 432 irreducible k-points): 5 s on 4 vCPUs (AMD EPYC).", "Together these used 1.9 vCPU-hours."]}}